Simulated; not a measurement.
{"series": "Loss of NHtBu from Sb(NHtBu)Z2 as a radical, in the gas", "what_changes": "the ligand Z, which stays", "about": "These values are gathered from the members' own records, and the series may have further members that aren't given here. A pair of members is compared in the methods that have both. The methods disagree on it if two put it in opposite orders, each by more than any stated margin, and it's otherwise too close to tell if one is within that margin. Signs are counted likewise. A percentage is null where the mean size is within the margin. Agreement between methods doesn't show that they're right.", "quantities": [{"quantity": "the reaction's enthalpy at 298 K, in kJ/mol", "methods_and_checks": ["Single points, in Gaussian bases, on PBE0-D3(BJ) structures, with shared vibrational and spin–orbit terms. CCSD(T) is in a triple-zeta basis, with MP2's correction to quadruple zeta. A member may never have been made. The check that follows covers only the members that are marked as within it. On 36 measured main-group bond enthalpies (nearly all to H, halogens or alkyls, and none of them to Ga or In), ωB97M-V is off by a mean of 10 kJ/mol (3.1%), and passes the marks that were set beforehand."], "members": [{"member": "SbH2(NHtBu) (Z = H)", "ωB97M-V": 229.3, "PBE0-D3(BJ)": 223.0, "r²SCAN-D4": 209.4, "ωB97M(2)": 238.8, "CCSD(T)": 233.0}, {"member": "SbMe2(NHtBu) (Z = Me)", "ωB97M-V": 249.7, "PBE0-D3(BJ)": 240.6, "r²SCAN-D4": 228.8, "ωB97M(2)": 259.4, "CCSD(T)": 253.7}, {"member": "SbCl2(NHtBu) (Z = Cl)", "ωB97M-V": 262.5, "PBE0-D3(BJ)": 255.9, "r²SCAN-D4": 245.6, "ωB97M(2)": 273.7, "CCSD(T)": 267.9}, {"member": "Sb(NHtBu)3 (Z = NHtBu, tert-butylamido)", "ωB97M-V": 259.0, "PBE0-D3(BJ)": 246.1, "r²SCAN-D4": 233.8, "ωB97M(2)": 266.3, "CCSD(T)": 261.2}], "agreement": {"margin": 4.0, "all methods": {"on_each_member's_sign": {"agree": 4, "disagree": 0}, "on_each_pair's_order": {"agree": 5, "disagree": 0, "too_close_to_tell": 1}}, "PBE0-D3(BJ) against ωB97M-V": {"on_each_member's_sign": {"agree": 4, "disagree": 0}, "on_each_pair's_order": {"agree": 5, "disagree": 0, "too_close_to_tell": 1}, "mean_difference": -8.73, "mean_absolute_difference_as_percent_of_the_mean_size": 3.5, "mean_absolute_difference_in_changes_between_members_as_percent_of_their_mean_size": 20.5}, "r²SCAN-D4 against ωB97M-V": {"on_each_member's_sign": {"agree": 4, "disagree": 0}, "on_each_pair's_order": {"agree": 5, "disagree": 0, "too_close_to_tell": 1}, "mean_difference": -20.7, "mean_absolute_difference_as_percent_of_the_mean_size": 8.3, "mean_absolute_difference_in_changes_between_members_as_percent_of_their_mean_size": 23.8}, "ωB97M(2) against ωB97M-V": {"on_each_member's_sign": {"agree": 4, "disagree": 0}, "on_each_pair's_order": {"agree": 5, "disagree": 0, "too_close_to_tell": 1}, "mean_difference": 9.42, "mean_absolute_difference_as_percent_of_the_mean_size": 3.8, "mean_absolute_difference_in_changes_between_members_as_percent_of_their_mean_size": 10.9}, "CCSD(T) against ωB97M-V": {"on_each_member's_sign": {"agree": 4, "disagree": 0}, "on_each_pair's_order": {"agree": 5, "disagree": 0, "too_close_to_tell": 1}, "mean_difference": 3.82, "mean_absolute_difference_as_percent_of_the_mean_size": 1.5, "mean_absolute_difference_in_changes_between_members_as_percent_of_their_mean_size": 9.1}}}, {"quantity": "the length of the bond that breaks, in Å", "methods_and_checks": ["Relaxed in PBE0-D3(BJ), in the DFT code. On 33 measured gas-phase bond lengths, PBE0-D3(BJ) is off by a mean of 0.009 Å (0.5%), and passes the marks that were set beforehand."], "members": [{"member": "SbH2(NHtBu) (Z = H)", "PBE0-D3(BJ)": 2.027}, {"member": "SbMe2(NHtBu) (Z = Me)", "PBE0-D3(BJ)": 2.041}, {"member": "SbCl2(NHtBu) (Z = Cl)", "PBE0-D3(BJ)": 1.987}, {"member": "Sb(NHtBu)3 (Z = NHtBu, tert-butylamido)", "PBE0-D3(BJ)": 2.051}]}]}